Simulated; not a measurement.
{"formula": "Zr4NiPd", "space_group": "P4/mcc", "property": "optical response and colour of a metal", "method": {"name": "r²SCAN", "program": "dft", "known_error": "In our tests on 21 metals, its reflectance near 633 nm missed the measured one by 4 percentage points in the median, but by 19 to 28 in copper, TiN and AuAl₂, and in an earlier test by 38 in VN."}, "notes": ["The spectrum is that of independent particles, without local fields or spin–orbit coupling. The free electrons' damping isn't calculated, but taken as 0.1 eV. The transitions between bands are smeared by 0.1 eV, and their lifetimes, which would smooth peaks and dips, are left out.", "A reflectance is a flat surface's at normal incidence, and the colour is that of its mirror reflection in daylight. They and ε are means over polarisations. The film is free-standing and has that mean ε, and the sunlight is AM1.5G. The sphere is far smaller than the wavelength, and a value for a range is a mean over photon energy.", "The lowest plasmon is taken as the first energy at which ε₁ rises through zero with an ε₂ under 2, or under 5 if that zero is sharp. The strongest peak of energy loss can lie far higher. Over 8 eV ε₁ often grazes zero, so the plasmon can be many eV wide, and another zero could have counted. Its energy hasn't been tested against measurement."], "values": {"unscreened_plasma_energy_of_free_electrons_eV": 2.57, "polarisation_of_plasmon_and_onset": "none, as they are those of the mean ε", "lowest_plasmon_eV": 15.65, "interband_onset_eV": null, "reflectance_percent": {"450 nm": 53, "550 nm": 59, "633 nm": 64, "650 nm": 64}, "permittivity_at_633_nm": {"ε1": -9.0, "ε2": 22}, "interband_ε2": {"0.5 eV": 122, "0.75 eV": 84, "1 eV": 59, "1.25 eV": 44, "1.5 eV": 30, "2 eV": 21, "3 eV": 14, "5 eV": 8.7}, "plasmonic_quality_−ε1/ε2_at_633_nm": 0.4, "colour_CIELAB": {"L*": 82, "a*": 2, "b*": 6, "C*": 7}, "sunlight_absorbed_by_an_opaque_piece_percent": 35, "daylight_through_a_10_nm_film_percent": 24, "width_of_hyperbolic_range_eV": 0.0, "absorption_of_a_small_sphere_in_water_um2_per_um3": {"400 to 700 nm": 16, "700 to 1350 nm": 3.9}, "mean_interband_ε2_from_800_to_2500_nm": 64}, "structure": {"cell": {"a": 6.572, "c": 5.35}, "sites": [["Zr", "8m", 0.1532, 0.3306, 0], ["Ni", "2a", 0, 0, 0.25], ["Pd", "2c", 0.5, 0.5, 0.25]], "relaxed_in": "r²SCAN", "starting_structure": "a calculated one from the Alexandria database"}, "ground_state": {"method": "r²SCAN", "program": "dft", "energy_above_hull_meV_per_atom": 5, "magnetic_order": "none"}, "notes_on_the_results": {"notes": ["The free electrons' plasma energy is 2.57 eV (2.5 across c and 2.6 along c). With the transitions between bands, the lowest plasmon lies at 15.65 eV, where the mean ε₁ rises through zero and ε₂, with the free electrons' part, is 0.75.", "The mean ε₂ of the transitions between bands is already over 1 at 0.3 eV, the lowest energy that is looked at, so no onset is given. A clear window, in which it stays under 1 just above the plasmon, is looked for only where the plasmon lies under 5 eV.", "At 633 nm, depending on the polarisation, it reflects 61% across c and 70% along c, a contrast of 9 points.", "The absorption of a small sphere of it in water has no strong, clear peak between 0.5 and 5 eV, but rises to 61 μm² per μm³ by 5 eV. The sphere's plasmon needs ε₁ near −3.5 and a small ε₂.", "From 0.3 eV, the lowest energy that is looked at, to 0.83 eV, ε₁ is negative for one polarisation and positive for another. But to count as hyperbolic it has to be larger in size than ε₂ in both, and no such range is 0.05 eV wide. Within that stretch it comes nearest at 0.46 eV, where ε is −20 + 150i across c and 12 + 116i along c."]}, "run_times": {"this_property": ["r²SCAN single point with independent-particle optics (12 atoms, 250 k-points, 213 bands, k·p interpolation between the k-points): 95 s on 4 vCPUs (AMD EPYC)."]}}